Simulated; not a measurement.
{"formula": "Fe(CO3)(SO4)", "space_group": "P-1", "property": "one free layer's structure and bands, and the energy to peel it off the crystal", "method": {"name": "r²SCAN+U+rVV10 (U = 2.5 eV on Fe), with HSE06 for the gap that is marked so", "program": "dft", "known_error": "Layers with moments or a Hubbard U are all but untested against measurement, and in our tests of r²SCAN+rVV10 on others its exfoliation energies lay within the wide scatter of measurements for three crystals and 35% under the one measurement for a fourth, the gaps of 11 monolayers were on average a fifth narrower than tunnelling spectra give on a substrate (which itself narrows them), and the ionisation energies of three dichalcogenides were within 0.15 eV of the usual values on a substrate, so that with the narrow gaps their affinities came out 0.4 to 0.6 eV too large, while wide-gap BN's ionisation energy was 1.5 eV too small. Those tests were all without HSE06."}, "notes": ["The gap is called direct or indirect in the zone of the layer's magnetic cell.", "Here k is in the reciprocal vectors of the layer's cell.", "The layer's gap and levels depend on the Hubbard U, and on the program: in our tests on three such layers, two programs' gaps differed by 0.03 to 0.5 eV.", "The layer's values leave out spin–orbit coupling.", "The free layer keeps the order of spins that it has within the crystal, and no other was tried.", "The shortest contact between the crystal's layers is O–O.", "The layer was relaxed with about 14 Å of vacuum between its images, keeping its symmetry, and wasn't tested for distortions or unstable vibrations. Its cell is converged to about 0.3% by its stress, with any steps made between relaxations in fixed cells.", "The space group and the ground state are the bulk crystal's, as are the sizes of the errors in the later notes, though their warnings about the method hold for the layer too.", "The remaining notes are on the crystal's structure and ground state.", "In our tests on oxides, the gap in r²SCAN with a U missed measured ones by 0.5 eV on average, and was about as often too wide as too narrow.", "r²SCAN+U+rVV10 can choose the wrong magnetic order, or give one to a crystal that really has none."], "caution": "Some of these results are doubtful; see the notes after them.", "structure": {"free_layer": {"layer_group_in_its_standard_setting": "p-1", "cell": {"a": 7.677, "b": 8.262, "gamma": 103.18}, "columns": ["element", "x", "y", "height_Å", "moment_within_its_sphere_μB"], "atoms": [["Fe", 0.2601, 0.516, -1.426, -3.93], ["Fe", 0.7601, 0.016, -1.426, 3.93], ["Fe", 0.2399, 0.984, 1.426, 3.93], ["Fe", 0.7399, 0.484, 1.426, -3.93], ["C", 0.1545, 0.4733, -3.649, -0.02], ["C", 0.6545, 0.9734, -3.649, 0.02], ["C", 0.3455, 0.0267, 3.649, 0.02], ["C", 0.8455, 0.5266, 3.649, -0.02], ["S", 0.4799, 0.2431, -0.616, 0.0], ["S", 0.9799, 0.7431, -0.616, 0.0], ["S", 0.0201, 0.2569, 0.616, 0.0], ["S", 0.5201, 0.7569, 0.616, 0.0], ["O", 0.0986, 0.4519, -4.822, 0.34], ["O", 0.5986, 0.9519, -4.822, -0.34], ["O", 0.3077, 0.5664, -3.36, 0.02], ["O", 0.8077, 0.0664, -3.36, -0.02], ["O", 0.061, 0.4034, -2.655, 0.03], ["O", 0.561, 0.9034, -2.655, -0.03], ["O", 0.3899, 0.3289, -1.595, -0.05], ["O", 0.8899, 0.8289, -1.595, 0.05], ["O", 0.1424, 0.7109, -1.228, -0.05], ["O", 0.6424, 0.2109, -1.228, 0.05], ["O", 0.4758, 0.6531, -0.6, -0.05], ["O", 0.9758, 0.153, -0.6, 0.05], ["O", 0.3568, 0.084, -0.231, 0.05], ["O", 0.8568, 0.584, -0.231, -0.05], ["O", 0.1432, 0.416, 0.231, -0.05], ["O", 0.6432, 0.916, 0.231, 0.05], ["O", 0.0242, 0.8469, 0.6, 0.05], ["O", 0.5242, 0.3469, 0.6, -0.05], ["O", 0.3576, 0.7891, 1.228, 0.05], ["O", 0.8576, 0.2891, 1.228, -0.05], ["O", 0.1101, 0.1711, 1.595, 0.05], ["O", 0.6101, 0.6711, 1.595, -0.05], ["O", 0.439, 0.0966, 2.655, -0.03], ["O", 0.939, 0.5966, 2.655, 0.03], ["O", 0.1923, 0.9336, 3.36, -0.02], ["O", 0.6923, 0.4336, 3.36, 0.02], ["O", 0.4014, 0.0481, 4.822, -0.34], ["O", 0.9014, 0.5481, 4.822, 0.34]], "relaxed_in": "r²SCAN+U+rVV10 (U = 2.5 eV on Fe)"}, "bulk_crystal": {"cell": {"a": 5.021, "b": 6.259, "c": 7.939, "alpha": 93, "beta": 96.78, "gamma": 93.16}, "sites": [["Fe", "2i", 0.1883, 0.2415, 0.3185], ["C", "2i", 0.2627, 0.2536, 0.0297], ["S", "2i", 0.2625, 0.7559, 0.4241], ["O", "2i", 0.0266, 0.2281, 0.0753], ["O", "2i", 0.1283, 0.5561, 0.3429], ["O", "2i", 0.1392, 0.8225, 0.5776], ["O", "2i", 0.2391, 0.9232, 0.3014], ["O", "2i", 0.306, 0.2492, 0.8784], ["O", "2i", 0.4494, 0.275, 0.5239], ["O", "2i", 0.4555, 0.2826, 0.1519]], "relaxed_in": "r²SCAN+U+rVV10 (U = 2.5 eV on Fe)", "starting_structure": "a calculated one from the Materials Project"}}, "values": {"exfoliation_energy_meV_per_Å2": 19.1, "exfoliation_energy_meV_per_atom": 30, "layer_band_gap_eV": 1.58, "layer_gap_is_direct": null, "layer_least_direct_gap_eV": 1.58, "layer_least_direct_gap_at": "k = (0.5, −0.5)", "layer_band_gap_hse06_eV": 2.61, "layer_ionisation_energy_eV": 9.18, "layer_electron_affinity_eV": 7.61, "layer_magnetic_order": "antiferromagnetic", "layer_thickness_between_outermost_nuclei_Å": 9.64, "layer_strain_when_freed_percent": {"least": -1.9, "greatest": 0.4}, "layer_spacing_in_the_crystal_Å": 7.87, "shortest_contact_between_layers_Å": 2.99}, "ground_state": {"method": "r²SCAN+U+rVV10", "program": "dft", "energy_above_hull_meV_per_atom": 127, "magnetic_order": "antiferromagnetic"}, "notes_on_the_results": {"notes": ["The layer's gap comes out indirect, with its valence top at k = (0.5, −0.5) and its conduction bottom at k = (0.5, 0), but by under 0.1 eV, too little for the method to settle.", "In HSE06, by the DFT code, at the same positions and without spin–orbit coupling, the layer's gap is 2.61 eV. The crystal's gap in HSE06 is 2.40 eV.", "The cell given is the layer's magnetic one, with 2 times the area of its chemical cell.", "The remaining notes are on the crystal's structure and ground state.", "The crystal's relaxation began in space group P2_1/m with 20 atoms in the primitive cell, and didn't keep that symmetry."]}, "run_times": {"this_property": ["r²SCAN+U+rVV10 single point, 7 runs (40 atoms, spin-polarised): from 18 s (36 k-points) to 23 s (9 k-points, cell with vacuum) on 16 vCPUs (AMD EPYC), summing to 2.3 min.", "r²SCAN+U+rVV10 relaxation in a fixed cell, 5 runs (40 atoms, 9 k-points, spin-polarised, cell with vacuum): from 42 s (7 steps) to 61 s (8 steps) on 16 vCPUs (AMD EPYC), summing to 4.3 min.", "r²SCAN+U+rVV10 single point with band energies, 2 runs (40 atoms, 9 k-points, spin-polarised, cell with vacuum): 1.9 min (bands at 56 k-points) and 2.6 min (bands at 61 k-points) on 16 vCPUs (AMD EPYC).", "HSE06 single point with band energies (40 atoms, 6 k-points, bands at 2 k-points, spin-polarised, cell with vacuum): 95 s on 32 vCPUs (AMD EPYC).", "HSE06 single point (40 atoms, 16 k-points, spin-polarised): 61 s on 32 vCPUs (Intel Xeon).", "Together these used 4.4 vCPU-hours."]}}